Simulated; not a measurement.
{"formula": "C14H18Cl2N2O2", "space_group": "P-1", "property": "Bader charges", "method": {"name": "r²SCAN+rVV10, with Bader's analysis of the density", "program": "our DFT code", "known_error": "In our tests on over 100 crystals, our DFT code's and VASP's mean charges of an element differed by 0.01 e in the median, and by about 0.3 e at most, in perchlorates, where our DFT code's match a calculation with all the electrons."}, "notes": ["Sites are numbered by element in the order of the structure's list, and are given only where an element's atoms differ by 0.05 e or more.", "A Bader charge is not an oxidation state: in a salt it's usually smaller, and in an alloy it also counts how the atoms share the space.", "Our own script averages the atoms' charges, and gives any maximum of the density on a bond between two like atoms of a non-metal or metalloid to those atoms.", "The remaining notes are on the crystal's structure and ground state.", "In a crystal of molecules, the gap in r²SCAN+rVV10 was typically 35 to 45% narrower than by G₀W₀ in our tests."], "structure": {"cell": {"a": 5.084, "b": 6.743, "c": 10.247, "alpha": 99.83, "beta": 92.8, "gamma": 91.17}, "sites": [["C", "2i", 0.0018, 0.3397, 0.0707], ["C", "2i", 0.1365, 0.9527, 0.2888], ["C", "2i", 0.1914, 0.5152, 0.9109], ["C", "2i", 0.1943, 0.3555, 0.9801], ["C", "2i", 0.2029, 0.0931, 0.1947], ["C", "2i", 0.2325, 0.6221, 0.3622], ["C", "2i", 0.3089, 0.7697, 0.2743], ["H", "2i", 0.0221, 0.585, 0.3538], ["H", "2i", 0.0717, 0.0934, 0.7247], ["H", "2i", 0.1658, 0.0396, 0.3893], ["H", "2i", 0.1888, 0.8499, 0.8249], ["H", "2i", 0.2906, 0.6896, 0.1718], ["H", "2i", 0.3414, 0.5296, 0.8413], ["H", "2i", 0.3438, 0.2434, 0.964], ["H", "2i", 0.3423, 0.4842, 0.3435], ["H", "2i", 0.5155, 0.8172, 0.2955], ["O", "2i", 0.432, 0.1271, 0.1688], ["N", "2i", 0.0073, 0.8169, 0.8546], ["Cl", "2i", 0.3073, 0.7254, 0.5355]], "relaxed_in": "r²SCAN+rVV10", "starting_structure": "a measured one from the Crystallography Open Database"}, "values": {"mean_charges_e": {"C": 0.28, "H": 0.11, "O": -1.26, "N": -1.34, "Cl": -0.32}, "charges_of_unlike_sites_e": {"C1": 0.37, "C2": 0.0, "C3": -0.03, "C4": -0.01, "C5": 1.5, "C6": 0.09, "C7": 0.04, "H1": 0.07, "H2": 0.02, "H3": 0.06, "H4": 0.49, "H5": 0.04, "H6": 0.07, "H7": 0.1, "H8": 0.08, "H9": 0.02}, "mean_basin_volumes_Å3": {"C": 8.4, "H": 5.7, "O": 17.2, "N": 13.6, "Cl": 30.1}}, "ground_state": {"method": "r²SCAN+rVV10", "program": "our DFT code", "energy_above_hull_meV_per_atom": 190, "magnetic_order": "none"}, "notes_on_the_results": {"notes": ["The remaining notes are on the crystal's structure and ground state.", "Its volume ends 6% smaller than in the measured structure from which it began. The calculation leaves out thermal and zero-point expansion."]}, "run_times": {"this_property": ["Our DFT code, r²SCAN+rVV10 single point with Bader charges (38 atoms, 120 k-points): 15 s on 16 vCPUs (AMD EPYC)."]}}